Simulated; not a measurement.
{"formula": "BaMn2F6", "space_group": "P-31m", "property": "surface energy and band edges", "of": {"face": "(1 0 -1 0)", "termination": "2 F, with Mn at 0.18 Å beneath it as cut"}, "method": {"name": "r²SCAN+U (U = 1.7 eV on Mn) on a slab, with HSE06 for the band edges that are marked so", "program": "dft", "known_error": "Magnets with a gap are untested, and on ten faces of other crystals ionisation energies were on average 0.8 eV too low in r²SCAN and 0.4 eV off in HSE06, and up to 1.7 and 1.1 too low. No slab in those tests had a U."}, "notes": ["The slab was started in the crystal's magnetic order, and no other was tried at the face.", "The moments are sizes, for each element's outermost atoms, however deep those lie. Each is within a sphere whose radius is about 0.4 of its atom's shortest bond, so a change in that bond at the face changes the value by that alone.", "The cut breaks 12.9 Mn–F (2.12 Å) bonds per nm², for the two new faces together.", "With a U, the d or f electrons at a face may have several states, and no other was sought.", "The slab is bare and stoichiometric. A learned potential (PET-OMat) chose its cut and starting positions, from which r²SCAN+U relaxed it, with its middle held. A reconstruction may have been missed.", "The remaining notes are on the crystal's structure and ground state.", "In our tests on five chlorides and bromides, the gap in r²SCAN with a U was up to 1.5 eV too narrow. We have tested no fluoride, whose gap may be several eV too narrow.", "r²SCAN+U can choose the wrong magnetic order, or give one to a crystal that really has none."], "caution": "The crystal's structure or ground state is in some doubt; see the notes after the results.", "values": {"surface_energy_J_per_m2": 0.63, "ionisation_energy_eV": 5.6, "electron_affinity_eV": 2.18, "ionisation_energy_hse06_eV": 6.32, "electron_affinity_hse06_eV": 1.72, "gap_at_face_eV": 3.42, "tensile_surface_stress_averaged_over_directions_N_per_m": 0.2, "outer_atoms_move_out_from_slab_middle_A": {"F": -0.04}, "moment_within_spheres_of_topmost_atoms_μB": {"Mn": 3.96}, "their_moment_within_spheres_in_the_crystal_μB": {"Mn": 4.27}}, "structure": {"cell": {"a": 5.602, "c": 5.535}, "sites": [["Ba", "1a", 0, 0, 0], ["Mn", "2d", "1/3", "2/3", 0.5], ["F", "6k", 0.3701, 0, 0.2901]], "relaxed_in": "r²SCAN+U (U = 1.7 eV on Mn)", "starting_structure": "a calculated one from the Alexandria database", "slab": {"atoms": 45, "thickness_A": 24.3, "surface_cell": {"a": 5.54, "b": 5.6, "gamma": 90.0}}}, "ground_state": {"method": "r²SCAN+U", "program": "dft", "energy_above_hull_meV_per_atom": 26, "magnetic_order": "ferromagnetic", "kind_of_order_is_decided_in_this_method": false}, "notes_on_the_results": {"notes": ["Another cut of this face gives 0.59 J/m².", "The remaining notes are on the crystal's structure and ground state.", "The magnetic order is undecided, since the lowest states are too close to rank with confidence.", "The gap depends on the order: in r²SCAN+U and on the same k-points, another state, with opposed spins and no net moment, has a gap that is 0.25 eV wider."]}, "run_times": {"this_property": ["The learned potential PET-OMat, first guess at the structure, which DFT may not use (9 atoms): 11 s on 4 vCPUs (AMD EPYC).", "The learned potential PET-OMat, screening and relaxations of candidate slabs, 3 runs (at most 96 atoms): from 61 s (1 face) to 4.6 min (12 faces) on 16 vCPUs (AMD EPYC), summing to 7.0 min.", "r²SCAN+U relaxation in a fixed cell, 8 runs (spin-polarised, cell with vacuum): from 18 s (27 atoms, 9 k-points, 4 steps) to 2.2 min (90 atoms, 6 k-points, 8 steps) on 16 vCPUs, summing to 8.7 min.", "r²SCAN+U single point, 7 runs (spin-polarised): from 15 s (9 atoms, 108 k-points) to 3.4 min (36 atoms, 12 k-points, cell with vacuum) on 4 vCPUs, summing to 6.6 min.", "r²SCAN+U single point, 9 runs (spin-polarised, cell with vacuum): from 11 s (27 atoms, 6 k-points) to 85 s (90 atoms, 8 k-points) on 16 vCPUs (AMD EPYC), summing to 5.7 min.", "r²SCAN+U single point with band energies, 4 runs (spin-polarised, cell with vacuum): from 97 s (54 atoms, 12 k-points, bands at 18 k-points) to 4.3 min (90 atoms, 8 k-points, bands at 22 k-points) on 16 vCPUs (AMD EPYC), summing to 10 min.", "r²SCAN+U single point with band energies (9 atoms, 4×4×4 k-mesh, bands at 1 k-point, spin-polarised): 8 s on 4 vCPUs (Intel Xeon).", "HSE06 single point with band energies (9 atoms, 4×4×4 k-mesh, bands at 1 k-point, spin-polarised): 31 s on 16 vCPUs (AMD EPYC).", "HSE06 single point, 4 runs (spin-polarised, cell with vacuum): from 83 s (27 atoms, 9 k-points) to 4.4 min (54 atoms, 6 k-points) on 16 vCPUs (AMD EPYC), summing to 9.6 min.", "Together these used 12 vCPU-hours.", "These runs were for 4 cuts of its faces together."]}}